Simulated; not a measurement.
{"formula": "ZnCrTiS4", "space_group": "Imma", "property": "band gap", "method": {"name": "HSE06, without phonons or spin–orbit coupling", "program": "dft", "known_error": "In our tests on 44 magnetic insulators of 3d metals, HSE06 missed the measured gap, mostly an edge of absorption, by 0.7 eV on average, and was usually too wide."}, "notes": ["Whether the gap is direct is judged in the zone of the magnetic cell, which is twice as large as the crystal's primitive cell and folds its bands.", "HSE06 can open a false gap in a magnetic chalcogenide, pnictide or intermetallic compound of V, Cr, Fe, Co or Ni that is really a metal, or make a real gap far too wide: in one of our tests three times the measured one.", "The remaining notes are on the crystal's structure and ground state.", "r²SCAN can choose the wrong magnetic order, or give one to a crystal that really has none."], "caution": "The crystal's structure or ground state is in some doubt; see the notes after the results.", "structure": {"cell": {"a": 7.081, "b": 7.216, "c": 10.08}, "sites": [["Zn", "4e", 0, 0.25, 0.6279], ["Cr", "4a", 0, 0, 0], ["Ti", "4c", 0.25, 0.25, 0.25], ["S", "8h", 0, 0.012, 0.2405], ["S", "8i", 0.2301, 0.25, 0.0049]], "relaxed_in": "r²SCAN", "starting_structure": "a calculated one from the Alexandria database"}, "values": {"band_gap_eV": 1.51, "gap_type": "indirect", "least_direct_gap_eV": 1.72}, "ground_state": {"method": "r²SCAN", "program": "dft", "energy_above_hull_meV_per_atom": 35, "band_gap_eV": 0.06, "magnetic_order": "antiferromagnetic", "kind_of_order_is_decided_in_this_method": false}, "notes_on_the_results": {"notes": ["The remaining notes are on the crystal's structure and ground state.", "The magnetic order is undecided, since the lowest states are too close to rank with confidence.", "In its magnetic order, a distortion strains the crystal by up to 0.3% and shifts atoms by up to 0.04 Å, which is averaged out in the structure that is given.", "Calculated moments can open a gap as narrow as this crystal's in one that is really a metal, as r²SCAN's do in TaSe₂, though a real gap may also be wider."]}, "run_times": {"this_property": ["HSE06 single point with band energies (28 atoms, 15 k-points, bands at 7 k-points, spin-polarised): 22 min on 16 vCPUs (AMD EPYC)."]}}